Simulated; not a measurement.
{"formula": "Mg5ZnN4", "space_group": "Pmmn", "property": "orbital make-up of the electronic states", "method": {"name": "r²SCAN, with Löwdin's projections of the states", "program": "our DFT code", "known_error": "In our tests on 61 crystals, our DFT code and VASP agreed within 0.05 eV on a centre and 1 point on a share nine times in ten, but another choice of orbitals often changes a share by 10 to 60% of itself, and typically moves a centre by 0.1 eV, or by 0.3 for an early metal's d and 0.7 for a metal's p."}, "notes": ["Our DFT code projects the states on free atoms' orbitals, made orthogonal by Löwdin's method, and our own script averages over energy, so counts and shares are approximate.", "A shell's centre is the mean energy of the middle 80% of its filled states, over all its element's atoms, and its marks are the means around their 10% and 90% points. Its count includes its share of the bonds, so a formally empty shell has one too.", "What a shell has below the lowest energy that is counted, as in the 2s bands of N, O and F, is left out, so its count can be short.", "In our tests against measurement (in arXiv:1505.05245 and arXiv:2007.11150), r²SCAN put the d states of Zn and Cd 1.6 to 3.2 eV too high.", "Energies are from the valence-band top, and states are counted down to −12 eV, or −17 for Zn 3d. A shell may have gaps between its marks, so its centre is a mean and needn't be a level. Weight in a distant band can pull a mark far out, and the centre too.", "The shares of the highest filled and the lowest empty state are means over any states that are degenerate with them. Those within 0.3 eV can differ, since a flatter band nearby can outweigh that state.", "The remaining notes are on the crystal's structure and ground state.", "The gap in r²SCAN is typically 20 to 30% too narrow, by our tests."], "caution": "Some of these results are doubtful; see the notes after them.", "structure": {"origin_choice": 2, "cell": {"a": 6.704, "b": 7.053, "c": 5.134}, "sites": [["Mg", "2a", 0.25, 0.25, 0.2218], ["Mg", "8g", 0.0025, 0.0497, 0.7488], ["Zn", "2b", 0.25, 0.75, 0.7751], ["N", "4e", 0.25, 0.0013, 0.0022], ["N", "4f", 0.0007, 0.25, 0.4514]], "relaxed_in": "r²SCAN", "starting_structure": "a calculated one from the Alexandria database"}, "values": {"filled_shells": {"Zn 3d": {"electrons_per_atom": 10.0, "centre_eV": -5.75, "lower_mark_eV": -6.0, "upper_mark_eV": -4.2}, "N 2p": {"electrons_per_atom": 5.0, "centre_eV": -2.12, "lower_mark_eV": -4.5, "upper_mark_eV": -0.6}}, "shares_within_0.3_eV_of_the_valence_band_top_percent": {"N 2p": 90, "Zn 3d": 5, "the rest": 5}, "shares_within_0.3_eV_of_the_conduction_band_bottom_percent": {"N 2p": 9, "the rest": 91}, "shares_of_the_highest_filled_state_percent": {"N 2p": 92, "Zn 3d": 5, "the rest": 4}, "shares_of_the_lowest_empty_state_percent": {"N 2p": 1, "the rest": 99}}, "ground_state": {"method": "r²SCAN", "program": "our DFT code", "energy_above_hull_meV_per_atom": 98, "magnetic_order": "none"}, "notes_on_the_results": {"notes": ["The rest of the states lies in shells that aren't named, such as most elements' outer s, or in no orbital, as between the atoms. At the conduction-band bottom it is so large that the named shells are a poor description. Most metals' empty p shells aren't projected on, so their neighbours' counts and shares take in part of that weight."]}, "run_times": {"this_property": ["Our DFT code, r²SCAN single point with density of states (20 atoms, 80 k-points, 792-point k-mesh for the density of states): 32 s on 16 vCPUs (Intel Xeon)."]}}